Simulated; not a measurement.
{"formula": "Au2Zn3Ga", "space_group": "Pmc2_1", "property": "relaxed structure and formation energy", "method": {"name": "r²SCAN", "program": "our DFT code", "known_error": "On alloys and other crystals with few anions or none in our tests, it missed measured formation enthalpies by 0.05 eV per atom and volumes by 1.5% on average. Its competing phases and elements may have used any of our builds. Put on one zero, their energies agreed within 0.13 meV per atom in nine of ten, but about one magnetic run in fifty ended in another state."}, "notes": ["A learned potential took the relaxation's first steps, and DFT finished it. No distortion of lower symmetry was looked for, except any that an order of spins or orbitals brings, so the crystal may be unstable against one.", "The values with spin–orbit coupling rest on a further run, with no atom moved. All the others leave it out. In our tests on six compounds, our DFT code and VASP differed by 0.01 eV per atom on average in the coupling's effect on the formation energy.", "The hull is built from a list of measured and predicted phases of these elements, in the same method. Most of those were relaxed by a learned potential and then loosely by DFT, which in a few left the potential's cell as it was.", "In our tests the cohesive energies of 22 transition metals missed by 0.4 eV per atom on average, and a compound carries its elements' errors in proportion.", "The states at the Fermi level are averaged over about 0.1 eV.", "A label such as Au1 counts that element's sites, in the structure's order.", "The formation energy is relative to fcc Au, hcp Zn and α-Ga.", "Our list of phases has no other structure of this formula, so none was compared."], "values": {"formation_energy_eV_per_atom": -0.155, "energy_above_hull_meV_per_atom": 50, "cohesive_energy_eV_per_atom": 2.51, "band_gap_eV": 0.0, "states_at_fermi_level_per_eV_per_atom": 0.27, "unenhanced_sommerfeld_coefficient_mJ_per_K2_per_mol_of_atoms": 0.63, "density_g_per_cm3": 11.16, "volume_Å3_per_atom": 16.35, "magnetic_order": "none", "formation_energy_with_spin_orbit_eV_per_atom": -0.169, "band_gap_with_spin_orbit_eV": 0.0, "states_at_fermi_level_with_spin_orbit_per_eV_per_atom": 0.27, "dimensions_of_bonding": 3, "is_polar": true, "nearest_neighbours_Å": {"Au–Zn": 2.58, "Au–Ga": 2.68}, "neighbours": {"Au1": "5 Zn at 2.64 to 2.79 Å and 4 Ga (2 at 2.68 and 2 at 2.82 Å)", "Au2": "8 Zn at 2.58 to 2.74 Å and 1 Ga at 2.69 Å", "Zn1": "4 Au (1 at 2.64 and 3 at 2.66 Å), 2 Zn at 2.67 Å and 4 Ga (2 at 2.79 and 2 at 3.16 Å)", "Zn2": "5 Au (2 at 2.69, 2 at 2.74 and 1 at 2.79 Å) and 4 Zn (2 at 2.75 and 2 at 3.08 Å)", "Zn3": "4 Au (1 at 2.58, 2 at 2.68 and 1 at 2.71 Å) and 6 Zn (2 at 2.67, 2 at 2.75 and 2 at 3.08 Å)", "Ga": "5 Au (2 at 2.68, 1 at 2.69 and 2 at 2.82 Å) and 4 Zn (2 at 2.79 and 2 at 3.16 Å)"}, "shortest_distances_of_other_pairs_Å": {"Au–Au": 3.33, "Ga–Ga": 3.33}, "lowest_mixture_of_other_formulas": [{"formula": "AuZnGa", "space_group": "F-43m", "share_of_atoms": 0.5, "formation_energy_eV_per_atom": -0.212, "structure_is_from": "OQMD"}, {"formula": "Au2Zn3", "space_group": "Cmcm", "share_of_atoms": 0.278, "formation_energy_eV_per_atom": -0.211, "structure_is_from": "Alexandria"}, {"formula": "AuZn3", "space_group": "Pm-3n", "share_of_atoms": 0.222, "formation_energy_eV_per_atom": -0.18, "structure_is_from": "the Materials Project"}], "energy_above_that_mixture_meV_per_atom": 50}, "structure": {"cell": {"a": 3.333, "b": 8.622, "c": 6.829}, "sites": [["Au", "2a", 0, 0.1161, 0], ["Au", "2b", 0.5, 0.3837, 0.4643], ["Zn", "2a", 0, 0.176, 0.6183], ["Zn", "2a", 0, 0.4146, 0.1568], ["Zn", "2b", 0.5, 0.3298, 0.8546], ["Ga", "2b", 0.5, 0.0979, 0.3064]], "relaxed_in": "r²SCAN", "before_relaxation": {"source": "a calculated one from the Alexandria database", "space_group": "Pmc2_1", "cell": {"a": 3.347, "b": 8.661, "c": 7.052}, "sites": [["Au", "2a", 0, 0.1218, 0], ["Au", "2b", 0.5, 0.3788, 0.4631], ["Zn", "2a", 0, 0.1701, 0.621], ["Zn", "2a", 0, 0.415, 0.1582], ["Zn", "2b", 0.5, 0.3344, 0.8483], ["Ga", "2b", 0.5, 0.093, 0.3032]]}}, "notes_on_the_results": {"notes": ["No lower state came from starting with parallel spins."]}, "run_times": {"relaxation_and_ground_state": ["The learned potential PET-MAD, first guess at the structure, which DFT may not use (12 atoms): 15 s on 4 vCPUs (AMD EPYC).", "Our DFT code, r²SCAN single point, 5 runs (12 atoms): from 19 s (60 k-points, spin-polarised) to 42 s (440 k-points) on 4 vCPUs (AMD EPYC), summing to 2.1 min.", "Our DFT code, r²SCAN relaxation, 2 runs (12 atoms, 192 k-points): 13 s (2 steps) and 17 s (9 steps) on 16 vCPUs.", "Our DFT code, r²SCAN single point with band energies (12 atoms, 240 k-points, bands at 222 k-points): 28 s on 16 vCPUs (AMD EPYC).", "Our DFT code, r²SCAN single point with density of states (12 atoms, 108 k-points, 864-point k-mesh for the density of states): 14 s on 16 vCPUs (AMD EPYC).", "Our DFT code, r²SCAN+SOC single point with density of states (12 atoms, 108 k-points, 864-point k-mesh for the density of states): 53 s on 16 vCPUs (AMD EPYC).", "Together these used 43 vCPU-minutes."]}}